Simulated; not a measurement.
{"formula": "LaHfPd6", "space_group": "P4/mmm", "property": "relaxed structure and formation energy", "method": {"name": "r²SCAN", "program": "dft", "known_error": "On alloys and other crystals with few anions or none in our tests, it missed measured formation enthalpies by 0.05 eV per atom and volumes by 1.5% on average. Its competing phases and elements may have used any of our builds. Put on one zero, their energies agreed within 0.13 meV per atom in nine of ten, but about one magnetic run in fifty ended in another state."}, "notes": ["A learned potential took the relaxation's first steps, and DFT finished it. No distortion of lower symmetry was looked for, except any that an order of spins or orbitals brings, so the crystal may be unstable against one.", "The values with spin–orbit coupling rest on a further run, with no atom moved. All the others leave it out.", "The hull is built from a list of measured and predicted phases of these elements, in the same method. Most of those were relaxed by a learned potential and then loosely by DFT, which in a few left the potential's cell as it was.", "In our tests the cohesive energies of 22 transition metals missed by 0.4 eV per atom on average, and a compound carries its elements' errors in proportion.", "The states at the Fermi level are averaged over about 0.1 eV.", "A label such as Pd1 counts that element's sites, in the structure's order.", "The formation energy is relative to double hcp La, hcp Hf and fcc Pd (ferromagnetic in r²SCAN, unlike the real metal; the moments lower that metal by about 10 meV per Pd atom).", "Our list of phases has no other structure of this formula, so none was compared."], "values": {"formation_energy_eV_per_atom": -0.846, "energy_above_hull_meV_per_atom": 5, "cohesive_energy_eV_per_atom": 5.21, "band_gap_eV": 0.0, "states_at_fermi_level_per_eV_per_atom": 0.19, "unenhanced_sommerfeld_coefficient_mJ_per_K2_per_mol_of_atoms": 0.45, "density_g_per_cm3": 11.59, "volume_Å3_per_atom": 17.13, "magnetic_order": "none", "formation_energy_with_spin_orbit_eV_per_atom": -0.843, "band_gap_with_spin_orbit_eV": 0.0, "states_at_fermi_level_with_spin_orbit_per_eV_per_atom": 0.19, "dimensions_of_bonding": 3, "is_polar": false, "nearest_neighbours_Å": {"Hf–Pd": 2.79, "Pd–Pd": 2.79, "La–Pd": 2.89}, "neighbours": {"La": "12 Pd (4 at 2.89 and 8 at 3.00 Å) [cuboctahedron]", "Hf": "12 Pd (8 at 2.79 and 4 at 2.89 Å) [cuboctahedron]", "Pd1": "4 La at 2.89 Å and 8 Pd at 3.00 Å [cuboctahedron]", "Pd2": "8 Pd at 2.79 Å and 4 Hf at 2.89 Å [cuboctahedron]", "Pd3": "2 Hf at 2.79 Å, 8 Pd (2 at 2.79, 4 at 2.89 and 2 at 3.00 Å) and 2 La at 3.00 Å [cuboctahedron]"}, "lowest_mixture_of_other_formulas": [{"formula": "HfPd3", "space_group": "P6_3/mmc", "share_of_atoms": 0.5, "formation_energy_eV_per_atom": -0.881, "structure_is_from": "the Materials Project"}, {"formula": "LaPd3", "space_group": "Pm-3m", "share_of_atoms": 0.5, "formation_energy_eV_per_atom": -0.82, "structure_is_from": "the Materials Project"}], "energy_above_that_mixture_meV_per_atom": 5}, "structure": {"cell": {"a": 4.094, "c": 8.175}, "sites": [["La", "1a", 0, 0, 0], ["Hf", "1b", 0, 0, 0.5], ["Pd", "1c", 0.5, 0.5, 0], ["Pd", "1d", 0.5, 0.5, 0.5], ["Pd", "4i", 0, 0.5, 0.2681]], "relaxed_in": "r²SCAN", "before_relaxation": {"source": "a calculated one from the Alexandria database", "space_group": "P4/mmm", "cell": {"a": 4.118, "c": 8.247}, "sites": [["La", "1a", 0, 0, 0], ["Hf", "1b", 0, 0, 0.5], ["Pd", "1c", 0.5, 0.5, 0], ["Pd", "1d", 0.5, 0.5, 0.5], ["Pd", "4i", 0, 0.5, 0.2673]]}}, "notes_on_the_results": {"notes": ["The relaxed crystal is itself among the listed phases, one from Alexandria.", "No lower state came from starting with parallel spins."]}, "run_times": {"relaxation_and_ground_state": ["The learned potential PET-MAD, first guess at the structure, which DFT may not use (8 atoms): 17 s on 4 vCPUs (AMD EPYC).", "r²SCAN single point, 5 runs (8 atoms): from 10 s (216 k-points, light settings) to 18 s (648 k-points) on 4 vCPUs (AMD EPYC), summing to 68 s.", "r²SCAN relaxation (8 atoms, 294 k-points, 5 steps): 19 s on 4 vCPUs (AMD EPYC).", "r²SCAN single point with band energies (8 atoms, 384 k-points, bands at 160 k-points): 25 s on 4 vCPUs (AMD EPYC).", "r²SCAN single point with density of states (8 atoms, 128 k-points, 1,024-point k-mesh for the density of states): 23 s on 4 vCPUs (AMD EPYC).", "r²SCAN+SOC single point with density of states (8 atoms, 128 k-points, 1,024-point k-mesh for the density of states): 18 s on 16 vCPUs (AMD EPYC).", "Together these used 15 vCPU-minutes."]}}